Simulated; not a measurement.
{"formula": "InCl3", "space_group": "C2/m", "property": "the cohesive energy", "method": {"name": "diffusion Monte Carlo on cohesion, starting from the crystal as relaxed in r²SCAN+rVV10", "program": "QMCPACK 4.4.0; Quantum ESPRESSO 7.5", "as_run": ["QMCPACK calculated the energy by diffusion Monte Carlo, with the nodes of LDA's orbitals, for the structure that r²SCAN+rVV10 relaxed, and moved no atom."], "by_quantity": ["cohesive energy: diffusion Monte Carlo"], "in_general": "Fixed-node diffusion Monte Carlo on LDA's orbitals with ccECP pseudopotentials, extrapolated from two supercells and two time steps, without vibrations or spin–orbit coupling. In our tests this set-up missed twelve simple crystals' measurements without zero-point energy (Goldzak et al., 2022) by 0.05 eV per atom on average and 0.12 at most. r²SCAN's average was 0.06. This set-up missed some compounds of Ti or later groups' metals by up to 0.8. Quantum ESPRESSO gives the crystal's orbitals and size corrections, and QMCPACK its energy. The free atoms are QMCPACK's on PySCF's orbitals, or PySCF's alone for H, Li, Be, Na and Mg. Our own scripts extrapolate the energies.", "caveats": ["In our tests, compounds of Ga, Ge, In, Sn, Pb and Bi, whose pseudopotentials have the outer d shell in the core, were bound from 0.5 eV too strongly to 1.2 too weakly for each such atom, so the cohesive energy of InCl₃ may be off by up to 0.30 eV per atom, beyond its error.", "Spin–orbit coupling, which is left out, lowers the free atoms by about 0.08 eV per atom, by measured or calculated levels, so the cohesive energy of InCl₃ is too high by up to about that much, here and in a functional alike.", "The error is that of the walks' statistics and of the extrapolation from two supercells to an endless crystal, with an allowance for the fixed nodes and the pseudopotentials. That allowance, 0.06 eV per atom, mostly cancels between two forms of one formula. But a run scatters by about 0.02, or about its statistical error where that is larger, and such scatter doesn't cancel."]}, "notes": ["QMCPACK calculated the energy by diffusion Monte Carlo, with the nodes of LDA's orbitals, for the structure that r²SCAN+rVV10 relaxed, and moved no atom.", "The error is that of the walks' statistics and of the extrapolation from two supercells to an endless crystal, with an allowance for the fixed nodes and the pseudopotentials. That allowance, 0.06 eV per atom, mostly cancels between two forms of one formula. But a run scatters by about 0.02, or about its statistical error where that is larger, and such scatter doesn't cancel. The statistical error is a chosen aim, which longer walks would lower."], "structure": {"cell": {"a": 6.413, "b": 11.092, "c": 6.277, "beta": 109.52}, "sites": [["In", "4g", 0, 0.1664, 0], ["Cl", "4i", 0.2269, 0, 0.2457], ["Cl", "8j", 0.2458, 0.1751, 0.758]], "relaxed_in": "r²SCAN+rVV10", "starting_structure": "a calculated one from the Materials Cloud three-dimensional crystals database, as copied in the data set Massive Atomic Diversity"}, "values": {"cohesive_energy_by_diffusion_Monte_Carlo_in_eV_per_atom": 3.04, "correction_by_diffusion_Monte_Carlo_to_the_cohesive_energy_in_eV_per_atom": null}, "notes_on_the_results": {"notes": ["Cohesive energy by diffusion Monte Carlo: 3.04 ± 0.08 eV per atom, from free atoms with the same pseudopotentials, without zero-point motion.", "r²SCAN+rVV10 itself gives 3.11 eV per atom. The difference, −0.07, doesn't count as a correction, since this set-up may have a larger error for such a compound.", "The walks were in supercells of 8 and 48 atoms at a time step of 0.025 Ha⁻¹, and in the smaller at 0.05 too. Their cohesive energies were first corrected in LDA, by +0.054 and −0.008 eV per atom for their k-points, and by −0.648 and −0.108 for their size, after Kwee, Zhang and Krakauer (2008). The extrapolation to an endless crystal then changes the larger's by +0.028, and that to no time step by −0.002. The walks' statistics alone give an error of 0.026. In our tests, compounds of Ga, Ge, In, Sn, Pb and Bi, whose pseudopotentials have the outer d shell in the core, were bound from 0.5 eV too strongly to 1.2 too weakly for each such atom, so the cohesive energy of InCl₃ may be off by up to 0.30 eV per atom, beyond its error. Spin–orbit coupling, which is left out, lowers the free atoms by about 0.08 eV per atom, by measured or calculated levels, so the cohesive energy of InCl₃ is too high by up to about that much, here and in a functional alike."], "on_the_method": {"uncertainty_of_the_calculation": {"cohesive energy": "0.08 eV per atom"}}}, "run_times": {"this_calculation": ["Quantum ESPRESSO, LDA ground states without and with the KZK finite-size correction (8 atoms, 4×4×4 k-mesh, 150 Ry cutoff): 56 s on 16 vCPUs (Intel Xeon)."]}}